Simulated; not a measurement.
{"material": "amorphous InPrO₃ on GaN", "family": "amorphous insulators on GaN and silicon carbide", "design": {"channel": "GaN", "host": "In", "guest": "Pr", "share": 0.5, "nitrogen": 0}, "what": "one periodic stack of amorphous InPrO₃ and GaN(0001), with two interfaces", "formula": "Ga120In22Pr22H18N120O75", "method": "Quenched from the melt with the learned potential PET-MAD, and partly relaxed in r²SCAN (our DFT code) with the channel's inner planes held. The barriers use this stack's line-up, HSE06 edges for the channel, and dielectric-dependent PBE0 edges for the vibrating glass. The channel is two mirrored halves, whose backs are capped with hydrogen and face each other across a gap.", "check_against_measurements": {"summary": "Barriers for holes were compared with 18 photoemission values from three groups, mostly of simple oxides on GaN. A change of insulator within one group's values was 0.63 eV off, against 1.03 eV for predicting no change, but among the metal oxides alone it was hardly better than predicting no change. Barriers for electrons failed the same check (1.6 eV off, no better than no change), and oxynitrides, the interface's own dipole and the other properties are unchecked.", "properties": {"barrier for holes": {"bar": "missed, with an error in a change of 0.63 eV, where 0.5 was allowed and predicting no change gives 1.03", "least_change_taken_as_resolved": "0.65 eV"}}, "failed": {"barrier for electrons": "an error in a change of 1.63 eV, against a bar of 0.50 and 1.60 for predicting no change"}}, "known_limit": "Against 12 measured cases on GaN and SiC, ten of this method's conduction edges were within about 0.8 eV, as often high as low. MgO's was about 3 eV too low, and that of an oxide of Al and Ti 1.5 eV too high. So a change in the barrier for electrons between insulators was no better than predicting none. Where our DFT code holds a lanthanide's 4f shell in the core, it uses pslibrary's PAW files with an added f projector. That projector was set by agreement with VASP, so a repeat in VASP isn't wholly independent.", "caveats": ["The learned potential treated Pr as La. DFT has Pr with its 4f shell in the core, so the edges leave out any 4f levels.", "By our own rule, a cell is partly crystallised if its cations' strongest Bragg peak is over half a perfect crystal's. Glassy ones have 0.15 to 0.4 of it, and some lie between.", "The hybrid's gaps of these glasses can miss those of real films by about 2 eV either way. Silica's is 9.9 eV against a measured 8.9 (Afanas'ev and Stesmans, 2000), and MgO's barriers on GaN are 2.3 eV for holes and 0.1 for electrons, against a measured 1.2 and 2.8 (Supardan and colleagues, 2019)."], "quench_ps": 14.1, "partly_crystallised": false, "strongest_bragg_peak_of_the_cations": 0.281, "barriers_ev": {"electrons": -0.671, "holes": 1.346}, "r2scan_gap_at_one_k_point_ev": 1.67, "largest_force_left_ev_angstrom": 0.421, "structure_from_learned_potential": {"lattice_angstrom": [[9.567, 5.524, 0.0], [-9.567, 5.524, 0.0], [0.0, 0.0, 47.837]], "sites_fractional": [["Ga", 0.0001, 0.4987, 0.5774], ["Ga", 0.1658, 0.8284, 0.5846], ["Ga", 0.9927, 0.9986, 0.5864], ["Ga", 0.1677, 0.3364, 0.5858], ["Ga", 0.3338, 0.6652, 0.5857], ["Ga", 0.3238, 0.1596, 0.5868], ["Ga", 0.5032, 0.4994, 0.5886], ["Ga", 0.6627, 0.8363, 0.5867], ["Ga", 0.4953, 0.9992, 0.5866], ["Ga", 0.6667, 0.3285, 0.5904], ["Ga", 0.8361, 0.6688, 0.5893], ["Ga", 0.8355, 0.1668, 0.5852], ["N", 0.1673, 0.6642, 0.5711], ["N", 0.3293, 0.9979, 0.5722], ["N", 0.1609, 0.1658, 0.5731], ["N", 0.3381, 0.4997, 0.573], ["N", 0.4964, 0.8337, 0.5725], ["N", 0.499, 0.3289, 0.5756], ["N", 0.6685, 0.6674, 0.5746], ["N", 0.8302, 0.9985, 0.572], ["N", 0.6663, 0.1667, 0.5737], ["N", 0.8305, 0.4983, 0.5744], ["N", 0.9986, 0.833, 0.5735], ["N", 0.0012, 0.3333, 0.5711], ["Ga", 0.1691, 0.6684, 0.5305], ["Ga", 0.3335, 0.0004, 0.532], ["Ga", 0.1659, 0.1661, 0.5324], ["Ga", 0.3347, 0.5001, 0.5324], ["Ga", 0.5002, 0.834, 0.5322], ["Ga", 0.4999, 0.3328, 0.5336], ["Ga", 0.6667, 0.6669, 0.5333], ["Ga", 0.8328, 0.9992, 0.5319], ["Ga", 0.6663, 0.1669, 0.5328], ["Ga", 0.8298, 0.4997, 0.5321], ["Ga", 0.9992, 0.8332, 0.5326], ["Ga", 0.0003, 0.3312, 0.5306], ["N", 0.0, 0.5, 0.5189], ["N", 0.1667, 0.8333, 0.5189], ["N", 0.0, 0.0, 0.5189], ["N", 0.1667, 0.3333, 0.5189], ["N", 0.3333, 0.6667, 0.5189], ["N", 0.3333, 0.1667, 0.5189], ["N", 0.5, 0.5, 0.5189], ["N", 0.6667, 0.8333, 0.5189], ["N", 0.5, 0.0, 0.5189], ["N", 0.6667, 0.3333, 0.5189], ["N", 0.8333, 0.6667, 0.5189], ["N", 0.8333, 0.1667, 0.5189], ["Ga", 0.0, 0.5, 0.4779], ["Ga", 0.1667, 0.8333, 0.4779], ["Ga", 0.0, 0.0, 0.4779], ["Ga", 0.1667, 0.3333, 0.4779], ["Ga", 0.3333, 0.6667, 0.4779], ["Ga", 0.3333, 0.1667, 0.4779], ["Ga", 0.5, 0.5, 0.4779], ["Ga", 0.6667, 0.8333, 0.4779], ["Ga", 0.5, 0.0, 0.4779], ["Ga", 0.6667, 0.3333, 0.4779], ["Ga", 0.8333, 0.6667, 0.4779], ["Ga", 0.8333, 0.1667, 0.4779], ["N", 0.1667, 0.6667, 0.4646], ["N", 0.3333, 1.0, 0.4646], ["N", 0.1667, 0.1667, 0.4646], ["N", 0.3333, 0.5, 0.4646], ["N", 0.5, 0.8333, 0.4646], ["N", 0.5, 0.3333, 0.4646], ["N", 0.6667, 0.6667, 0.4646], ["N", 0.8333, 1.0, 0.4646], ["N", 0.6667, 0.1667, 0.4646], ["N", 0.8333, 0.5, 0.4646], ["N", 0.0, 0.8333, 0.4646], ["N", 1.0, 0.3333, 0.4646], ["Ga", 0.1667, 0.6667, 0.4236], ["Ga", 0.3333, 1.0, 0.4236], ["Ga", 0.1667, 0.1667, 0.4236], ["Ga", 0.3333, 0.5, 0.4236], ["Ga", 0.5, 0.8333, 0.4236], ["Ga", 0.5, 0.3333, 0.4236], ["Ga", 0.6667, 0.6667, 0.4236], ["Ga", 0.8333, 1.0, 0.4236], ["Ga", 0.6667, 0.1667, 0.4236], ["Ga", 0.8333, 0.5, 0.4236], ["Ga", 0.0, 0.8333, 0.4236], ["Ga", 1.0, 0.3333, 0.4236], ["N", 0.0, 0.5, 0.4103], ["N", 0.1667, 0.8333, 0.4103], ["N", 0.0, 0.0, 0.4103], ["N", 0.1667, 0.3333, 0.4103], ["N", 0.3333, 0.6667, 0.4103], ["N", 0.3333, 0.1667, 0.4103], ["N", 0.5, 0.5, 0.4103], ["N", 0.6667, 0.8333, 0.4103], ["N", 0.5, 0.0, 0.4103], ["N", 0.6667, 0.3333, 0.4103], ["N", 0.8333, 0.6667, 0.4103], ["N", 0.8333, 0.1667, 0.4103], ["Ga", 0.0, 0.5, 0.3694], ["Ga", 0.1667, 0.8333, 0.3694], ["Ga", 0.0, 0.0, 0.3694], ["Ga", 0.1667, 0.3333, 0.3694], ["Ga", 0.3333, 0.6667, 0.3694], ["Ga", 0.3333, 0.1667, 0.3694], ["Ga", 0.5, 0.5, 0.3694], ["Ga", 0.6667, 0.8333, 0.3694], ["Ga", 0.5, 0.0, 0.3694], ["Ga", 0.6667, 0.3333, 0.3694], ["Ga", 0.8333, 0.6667, 0.3694], ["Ga", 0.8333, 0.1667, 0.3694], ["N", 0.1667, 0.6667, 0.356], ["N", 0.3333, 1.0, 0.356], ["N", 0.1667, 0.1667, 0.356], ["N", 0.3333, 0.5, 0.356], ["N", 0.5, 0.8333, 0.356], ["N", 0.5, 0.3333, 0.356], ["N", 0.6667, 0.6667, 0.356], ["N", 0.8333, 1.0, 0.356], ["N", 0.6667, 0.1667, 0.356], ["N", 0.8333, 0.5, 0.356], ["N", 0.0, 0.8333, 0.356], ["N", 1.0, 0.3333, 0.356], ["H", 0.3333, 1.0, 0.3347], ["H", 0.1667, 0.1667, 0.3347], ["H", 0.3333, 0.5, 0.3347], ["H", 0.5, 0.8333, 0.3347], ["H", 0.6667, 0.6667, 0.3347], ["H", 0.6667, 0.1667, 0.3347], ["H", 0.8333, 0.5, 0.3347], ["H", 0.0, 0.8333, 0.3347], ["H", 1.0, 0.3333, 0.3347], ["Ga", 0.997, 0.4997, 0.994], ["Ga", 0.167, 0.8301, 0.0008], ["Ga", 0.9998, 0.0032, 0.001], ["Ga", 0.1764, 0.3393, 0.9989], ["Ga", 0.3284, 0.6667, 0.0001], ["Ga", 0.3261, 0.1587, 0.0019], ["Ga", 0.5065, 0.4961, 0.9989], ["Ga", 0.6465, 0.8171, 0.0029], ["Ga", 0.5018, 0.0019, 0.0013], ["Ga", 0.6627, 0.3276, 0.0011], ["Ga", 0.8366, 0.6794, 0.0013], ["Ga", 0.8329, 0.1635, 0.9982], ["N", 0.1573, 0.6591, 0.0131], ["N", 0.3329, 0.9961, 0.0145], ["N", 0.1644, 0.1693, 0.0142], ["N", 0.3416, 0.5049, 0.0128], ["N", 0.4905, 0.8326, 0.0152], ["N", 0.4953, 0.3265, 0.0138], ["N", 0.6645, 0.6614, 0.0151], ["N", 0.8246, 0.9918, 0.0121], ["N", 0.6708, 0.1659, 0.0139], ["N", 0.8322, 0.5027, 0.011], ["N", 0.0059, 0.8402, 0.0142], ["N", 0.0014, 0.3342, 0.0103], ["Ga", 0.1647, 0.6647, 0.0537], ["Ga", 0.3333, 0.9992, 0.0547], ["Ga", 0.1665, 0.1676, 0.0546], ["Ga", 0.335, 0.5009, 0.0537], ["Ga", 0.4981, 0.8331, 0.0551], ["Ga", 0.4995, 0.3331, 0.0544], ["Ga", 0.6661, 0.6651, 0.0551], ["Ga", 0.8322, 0.9994, 0.0538], ["Ga", 0.6676, 0.1664, 0.0545], ["Ga", 0.8346, 0.5007, 0.053], ["Ga", 0.0013, 0.8345, 0.0547], ["Ga", 0.0005, 0.3345, 0.0525], ["N", 0.0, 0.5, 0.0677], ["N", 0.1667, 0.8333, 0.0677], ["N", 0.0, 0.0, 0.0677], ["N", 0.1667, 0.3333, 0.0677], ["N", 0.3333, 0.6667, 0.0677], ["N", 0.3333, 0.1667, 0.0677], ["N", 0.5, 0.5, 0.0677], ["N", 0.6667, 0.8333, 0.0677], ["N", 0.5, 0.0, 0.0677], ["N", 0.6667, 0.3333, 0.0677], ["N", 0.8333, 0.6667, 0.0677], ["N", 0.8333, 0.1667, 0.0677], ["Ga", 0.0, 0.5, 0.1086], ["Ga", 0.1667, 0.8333, 0.1086], ["Ga", 0.0, 0.0, 0.1086], ["Ga", 0.1667, 0.3333, 0.1086], ["Ga", 0.3333, 0.6667, 0.1086], ["Ga", 0.3333, 0.1667, 0.1086], ["Ga", 0.5, 0.5, 0.1086], ["Ga", 0.6667, 0.8333, 0.1086], ["Ga", 0.5, 0.0, 0.1086], ["Ga", 0.6667, 0.3333, 0.1086], ["Ga", 0.8333, 0.6667, 0.1086], ["Ga", 0.8333, 0.1667, 0.1086], ["N", 0.1667, 0.6667, 0.122], ["N", 0.3333, 1.0, 0.122], ["N", 0.1667, 0.1667, 0.122], ["N", 0.3333, 0.5, 0.122], ["N", 0.5, 0.8333, 0.122], ["N", 0.5, 0.3333, 0.122], ["N", 0.6667, 0.6667, 0.122], ["N", 0.8333, 1.0, 0.122], ["N", 0.6667, 0.1667, 0.122], ["N", 0.8333, 0.5, 0.122], ["N", 0.0, 0.8333, 0.122], ["N", 1.0, 0.3333, 0.122], ["Ga", 0.1667, 0.6667, 0.1629], ["Ga", 0.3333, 1.0, 0.1629], ["Ga", 0.1667, 0.1667, 0.1629], ["Ga", 0.3333, 0.5, 0.1629], ["Ga", 0.5, 0.8333, 0.1629], ["Ga", 0.5, 0.3333, 0.1629], ["Ga", 0.6667, 0.6667, 0.1629], ["Ga", 0.8333, 1.0, 0.1629], ["Ga", 0.6667, 0.1667, 0.1629], ["Ga", 0.8333, 0.5, 0.1629], ["Ga", 0.0, 0.8333, 0.1629], ["Ga", 1.0, 0.3333, 0.1629], ["N", 0.0, 0.5, 0.1763], ["N", 0.1667, 0.8333, 0.1763], ["N", 0.0, 0.0, 0.1763], ["N", 0.1667, 0.3333, 0.1763], ["N", 0.3333, 0.6667, 0.1763], ["N", 0.3333, 0.1667, 0.1763], ["N", 0.5, 0.5, 0.1763], ["N", 0.6667, 0.8333, 0.1763], ["N", 0.5, 0.0, 0.1763], ["N", 0.6667, 0.3333, 0.1763], ["N", 0.8333, 0.6667, 0.1763], ["N", 0.8333, 0.1667, 0.1763], ["Ga", 0.0, 0.5, 0.2172], ["Ga", 0.1667, 0.8333, 0.2172], ["Ga", 0.0, 0.0, 0.2172], ["Ga", 0.1667, 0.3333, 0.2172], ["Ga", 0.3333, 0.6667, 0.2172], ["Ga", 0.3333, 0.1667, 0.2172], ["Ga", 0.5, 0.5, 0.2172], ["Ga", 0.6667, 0.8333, 0.2172], ["Ga", 0.5, 0.0, 0.2172], ["Ga", 0.6667, 0.3333, 0.2172], ["Ga", 0.8333, 0.6667, 0.2172], ["Ga", 0.8333, 0.1667, 0.2172], ["N", 0.1667, 0.6667, 0.2305], ["N", 0.3333, 1.0, 0.2305], ["N", 0.1667, 0.1667, 0.2305], ["N", 0.3333, 0.5, 0.2305], ["N", 0.5, 0.8333, 0.2305], ["N", 0.5, 0.3333, 0.2305], ["N", 0.6667, 0.6667, 0.2305], ["N", 0.8333, 1.0, 0.2305], ["N", 0.6667, 0.1667, 0.2305], ["N", 0.8333, 0.5, 0.2305], ["N", 0.0, 0.8333, 0.2305], ["N", 1.0, 0.3333, 0.2305], ["H", 0.3333, 1.0, 0.2519], ["H", 0.1667, 0.1667, 0.2519], ["H", 0.3333, 0.5, 0.2519], ["H", 0.5, 0.8333, 0.2519], ["H", 0.6667, 0.6667, 0.2519], ["H", 0.6667, 0.1667, 0.2519], ["H", 0.8333, 0.5, 0.2519], ["H", 0.0, 0.8333, 0.2519], ["H", 1.0, 0.3333, 0.2519], ["O", 0.6559, 0.8551, 0.6244], ["Pr", 0.4651, 0.8714, 0.8725], ["O", 0.4585, 0.841, 0.7308], ["In", 0.3377, 0.5059, 0.6457], ["O", 0.6516, 0.9889, 0.9089], ["O", 0.6385, 0.0855, 0.8524], ["Pr", 0.9, 0.5035, 0.6552], ["In", 0.6739, 0.1565, 0.9364], ["O", 0.8447, 0.6622, 0.6278], ["In", 0.9021, 0.9455, 0.8231], ["Pr", 0.6847, 0.0675, 0.6514], ["O", 0.8437, 0.7279, 0.964], ["In", 0.3471, 0.8586, 0.9408], ["In", 0.2886, 0.3997, 0.7717], ["O", 0.5345, 0.4779, 0.9603], ["O", 0.7939, 0.7323, 0.8028], ["O", 0.481, 0.4261, 0.8933], ["In", 0.126, 0.9655, 0.9417], ["Pr", 0.7145, 0.474, 0.8004], ["Pr", 0.7777, 0.5291, 0.9408], ["O", 0.2847, 0.13, 0.6247], ["O", 0.3343, 0.1926, 0.8526], ["O", 0.7571, 0.8498, 0.8578], ["In", 0.2355, 0.0101, 0.8785], ["O", 0.2158, 0.4312, 0.9048], ["In", 0.8045, 0.077, 0.876], ["O", 0.2994, 0.6666, 0.9622], ["O", 0.0755, 0.9918, 0.7967], ["O", 0.5109, 0.5054, 0.6278], ["Pr", 0.0492, 0.2298, 0.9302], ["O", 0.155, 0.7961, 0.6224], ["Pr", 0.6971, 0.1136, 0.8049], ["O", 0.2968, 0.9076, 0.846], ["In", 0.6484, 0.7629, 0.7815], ["O", 0.0673, 0.2889, 0.7713], ["O", 0.184, 0.9373, 0.6798], ["O", 0.4693, 0.2845, 0.7045], ["O", 0.8051, 0.5866, 0.6875], ["O", 0.7529, 0.9285, 0.6809], ["O", 0.6277, 0.3308, 0.7552], ["O", 0.1632, 0.3554, 0.6235], ["O", 0.4345, 0.6687, 0.6754], ["O", 0.906, 0.1315, 0.8365], ["O", 0.0014, 0.026, 0.9619], ["Pr", 0.0929, 0.5506, 0.9082], ["Pr", 0.5868, 0.2753, 0.8644], ["In", 0.0069, 0.3578, 0.8439], ["O", 0.1242, 0.6451, 0.6789], ["Pr", 0.4448, 0.2607, 0.9324], ["O", 0.2618, 0.5814, 0.7847], ["Pr", 0.0188, 0.4929, 0.7721], ["O", 0.4849, 0.5165, 0.794], ["In", 0.6639, 0.8992, 0.7196], ["O", 0.5683, 0.2462, 0.8156], ["O", 0.2135, 0.1556, 0.9072], ["O", 0.2211, 0.3629, 0.9613], ["O", 0.1796, 0.7305, 0.7468], ["O", 0.8598, 0.597, 0.7533], ["O", 0.0769, 0.8378, 0.9058], ["O", 0.8863, 0.2802, 0.6747], ["In", 0.2828, 0.334, 0.8743], ["Pr", 0.278, 0.6086, 0.7135], ["O", 0.6509, 0.3063, 0.963], ["O", 0.0787, 0.57, 0.8599], ["Pr", 0.3314, 0.1158, 0.8035], ["O", 0.038, 0.458, 0.7259], ["O", 0.3947, 0.0259, 0.9064], ["O", 0.0205, 0.669, 0.8023], ["O", 0.735, 0.6888, 0.9078], ["In", 0.6198, 0.6173, 0.8696], ["O", 0.0029, 0.9063, 0.7407], ["Pr", 0.7687, 0.8867, 0.9422], ["O", 0.5795, 0.7589, 0.9666], ["Pr", 0.4674, 0.2336, 0.6559], ["O", 0.9725, 0.9848, 0.6257], ["O", 0.2719, 0.2035, 0.759], ["O", 0.9397, 0.294, 0.8866], ["Pr", 0.0352, 0.7517, 0.7123], ["O", 0.0365, 0.8914, 0.8512], ["O", 0.7305, 0.107, 0.733], ["In", 0.9208, 0.2536, 0.7166], ["O", 0.1662, 0.8248, 0.9617], ["O", 0.8694, 0.1847, 0.6222], ["O", 0.6824, 0.33, 0.6294], ["O", 0.9716, 0.4944, 0.9546], ["O", 0.8111, 0.983, 0.784], ["Pr", 0.4039, 0.5687, 0.9376], ["O", 0.6751, 0.3084, 0.9097], ["In", 0.9076, 0.842, 0.8858], ["Pr", 0.0331, 0.1887, 0.6559], ["O", 0.9227, 0.02, 0.9036], ["O", 0.6972, 0.5073, 0.8487], ["O", 0.2965, 0.1215, 0.9643], ["O", 0.5142, 0.0741, 0.6808], ["O", 0.4366, 0.0137, 0.7782], ["In", 0.1149, 0.9382, 0.641], ["O", 0.4812, 0.0082, 0.6244], ["O", 0.8298, 0.1437, 0.9588], ["O", 0.5118, 0.0091, 0.9624], ["O", 0.0513, 0.166, 0.7144], ["O", 0.3217, 0.7265, 0.908], ["In", 0.3622, 0.8034, 0.7714], ["O", 0.508, 0.8067, 0.8028], ["O", 0.6589, 0.7307, 0.7395], ["O", 0.8684, 0.3548, 0.8119], ["O", 0.316, 0.6586, 0.6233], ["O", 0.2139, 0.3931, 0.8378], ["O", 0.4565, 0.6518, 0.8605], ["In", 0.094, 0.7404, 0.8406], ["Pr", 0.5143, 0.1199, 0.7303], ["In", 0.0274, 0.0877, 0.7603], ["O", 0.269, 0.326, 0.6724], ["In", 0.2739, 0.2661, 0.7141], ["O", 0.3663, 0.469, 0.7314], ["Pr", 0.3299, 0.8231, 0.6557], ["In", 0.9703, 0.7877, 0.7762], ["Pr", 0.6954, 0.7223, 0.6534], ["Pr", 0.6408, 0.5053, 0.7275], ["In", 0.378, 0.5894, 0.8211]]}, "structure_after_r2scan": {"lattice_angstrom": [[9.567, 5.524, 0.0], [-9.567, 5.524, 0.0], [0.0, 0.0, 47.837]], "sites_fractional": [["Ga", 0.0035, 0.5025, 0.5787], ["Ga", 0.1715, 0.8332, 0.5834], ["Ga", 0.9977, 0.0037, 0.5858], ["Ga", 0.1707, 0.3385, 0.5856], ["Ga", 0.3363, 0.6687, 0.5851], ["Ga", 0.3247, 0.1605, 0.5889], ["Ga", 0.5041, 0.5005, 0.5886], ["Ga", 0.6664, 0.8354, 0.5872], ["Ga", 0.5008, 0.003, 0.5874], ["Ga", 0.6723, 0.3341, 0.591], ["Ga", 0.8415, 0.6755, 0.589], ["Ga", 0.8369, 0.1688, 0.5874], ["N", 0.1698, 0.6664, 0.5705], ["N", 0.336, 0.0032, 0.5726], ["N", 0.1661, 0.1692, 0.573], ["N", 0.3402, 0.5023, 0.5728], ["N", 0.5018, 0.8374, 0.5729], ["N", 0.5014, 0.3303, 0.5763], ["N", 0.6707, 0.6674, 0.5745], ["N", 0.8321, 0.0014, 0.5727], ["N", 0.6707, 0.171, 0.5743], ["N", 0.8345, 0.5036, 0.5749], ["N", 0.0034, 0.838, 0.5728], ["N", 0.0017, 0.3346, 0.5722], ["Ga", 0.1687, 0.668, 0.5304], ["Ga", 0.335, 0.0018, 0.5323], ["Ga", 0.1671, 0.1665, 0.5324], ["Ga", 0.3351, 0.5004, 0.5324], ["Ga", 0.5011, 0.8348, 0.5325], ["Ga", 0.4997, 0.3324, 0.5341], ["Ga", 0.667, 0.6669, 0.5333], ["Ga", 0.8328, 1.0, 0.5324], ["Ga", 0.667, 0.1674, 0.5333], ["Ga", 0.8304, 0.5002, 0.5324], ["Ga", 0.9996, 0.8339, 0.5322], ["Ga", 0.0, 0.3313, 0.5313], ["N", 0.0, 0.5, 0.5189], ["N", 0.1667, 0.8333, 0.5189], ["N", 0.0, 0.0, 0.5189], ["N", 0.1667, 0.3333, 0.5189], ["N", 0.3333, 0.6667, 0.5189], ["N", 0.3333, 0.1667, 0.5189], ["N", 0.5, 0.5, 0.5189], ["N", 0.6667, 0.8333, 0.5189], ["N", 0.5, 0.0, 0.5189], ["N", 0.6667, 0.3333, 0.5189], ["N", 0.8333, 0.6667, 0.5189], ["N", 0.8333, 0.1667, 0.5189], ["Ga", 0.0, 0.5, 0.4779], ["Ga", 0.1667, 0.8333, 0.4779], ["Ga", 0.0, 0.0, 0.4779], ["Ga", 0.1667, 0.3333, 0.4779], ["Ga", 0.3333, 0.6667, 0.4779], ["Ga", 0.3333, 0.1667, 0.4779], ["Ga", 0.5, 0.5, 0.4779], ["Ga", 0.6667, 0.8333, 0.4779], ["Ga", 0.5, 0.0, 0.4779], ["Ga", 0.6667, 0.3333, 0.4779], ["Ga", 0.8333, 0.6667, 0.4779], ["Ga", 0.8333, 0.1667, 0.4779], ["N", 0.1667, 0.6667, 0.4646], ["N", 0.3333, 1.0, 0.4646], ["N", 0.1667, 0.1667, 0.4646], ["N", 0.3333, 0.5, 0.4646], ["N", 0.5, 0.8333, 0.4646], ["N", 0.5, 0.3333, 0.4646], ["N", 0.6667, 0.6667, 0.4646], ["N", 0.8333, 1.0, 0.4646], ["N", 0.6667, 0.1667, 0.4646], ["N", 0.8333, 0.5, 0.4646], ["N", 0.0, 0.8333, 0.4646], ["N", 1.0, 0.3333, 0.4646], ["Ga", 0.1667, 0.6667, 0.4236], ["Ga", 0.3333, 1.0, 0.4236], ["Ga", 0.1667, 0.1667, 0.4236], ["Ga", 0.3333, 0.5, 0.4236], ["Ga", 0.5, 0.8333, 0.4236], ["Ga", 0.5, 0.3333, 0.4236], ["Ga", 0.6667, 0.6667, 0.4236], ["Ga", 0.8333, 1.0, 0.4236], ["Ga", 0.6667, 0.1667, 0.4236], ["Ga", 0.8333, 0.5, 0.4236], ["Ga", 0.0, 0.8333, 0.4236], ["Ga", 1.0, 0.3333, 0.4236], ["N", 0.0, 0.5, 0.4103], ["N", 0.1667, 0.8333, 0.4103], ["N", 0.0, 0.0, 0.4103], ["N", 0.1667, 0.3333, 0.4103], ["N", 0.3333, 0.6667, 0.4103], ["N", 0.3333, 0.1667, 0.4103], ["N", 0.5, 0.5, 0.4103], ["N", 0.6667, 0.8333, 0.4103], ["N", 0.5, 0.0, 0.4103], ["N", 0.6667, 0.3333, 0.4103], ["N", 0.8333, 0.6667, 0.4103], ["N", 0.8333, 0.1667, 0.4103], ["Ga", 0.0, 0.5, 0.3694], ["Ga", 0.1667, 0.8333, 0.3694], ["Ga", 0.0, 0.0, 0.3694], ["Ga", 0.1667, 0.3333, 0.3694], ["Ga", 0.3333, 0.6667, 0.3694], ["Ga", 0.3333, 0.1667, 0.3694], ["Ga", 0.5, 0.5, 0.3694], ["Ga", 0.6667, 0.8333, 0.3694], ["Ga", 0.5, 0.0, 0.3694], ["Ga", 0.6667, 0.3333, 0.3694], ["Ga", 0.8333, 0.6667, 0.3694], ["Ga", 0.8333, 0.1667, 0.3694], ["N", 0.1667, 0.6667, 0.356], ["N", 0.3333, 1.0, 0.356], ["N", 0.1667, 0.1667, 0.356], ["N", 0.3333, 0.5, 0.356], ["N", 0.5, 0.8333, 0.356], ["N", 0.5, 0.3333, 0.356], ["N", 0.6667, 0.6667, 0.356], ["N", 0.8333, 1.0, 0.356], ["N", 0.6667, 0.1667, 0.356], ["N", 0.8333, 0.5, 0.356], ["N", 0.0, 0.8333, 0.356], ["N", 1.0, 0.3333, 0.356], ["H", 0.3333, 1.0, 0.3347], ["H", 0.1667, 0.1667, 0.3347], ["H", 0.3333, 0.5, 0.3347], ["H", 0.5, 0.8333, 0.3347], ["H", 0.6667, 0.6667, 0.3347], ["H", 0.6667, 0.1667, 0.3347], ["H", 0.8333, 0.5, 0.3347], ["H", 0.0, 0.8333, 0.3347], ["H", 1.0, 0.3333, 0.3347], ["Ga", 0.997, 0.5003, 0.9937], ["Ga", 0.1672, 0.8306, 0.0008], ["Ga", 0.9989, 0.0029, 0.0009], ["Ga", 0.1754, 0.3385, 0.9989], ["Ga", 0.3276, 0.6663, 0.0003], ["Ga", 0.3257, 0.1584, 0.002], ["Ga", 0.5065, 0.4951, 0.9988], ["Ga", 0.6457, 0.817, 0.0019], ["Ga", 0.5013, 0.0016, 0.0012], ["Ga", 0.6622, 0.3266, 0.0008], ["Ga", 0.8362, 0.679, 0.001], ["Ga", 0.8324, 0.1624, 0.9977], ["N", 0.1567, 0.6591, 0.0131], ["N", 0.3331, 0.9961, 0.0146], ["N", 0.1634, 0.1687, 0.0142], ["N", 0.3414, 0.5042, 0.0127], ["N", 0.4906, 0.8322, 0.015], ["N", 0.4954, 0.3261, 0.0138], ["N", 0.6642, 0.6617, 0.0148], ["N", 0.8238, 0.9913, 0.012], ["N", 0.671, 0.1654, 0.0137], ["N", 0.8321, 0.5025, 0.0108], ["N", 0.0055, 0.8402, 0.014], ["N", 0.0005, 0.3342, 0.01], ["Ga", 0.1645, 0.6648, 0.0537], ["Ga", 0.3334, 0.9992, 0.0547], ["Ga", 0.1662, 0.1675, 0.0545], ["Ga", 0.3351, 0.5008, 0.0536], ["Ga", 0.4982, 0.8331, 0.0549], ["Ga", 0.4995, 0.333, 0.0543], ["Ga", 0.666, 0.6654, 0.0548], ["Ga", 0.8318, 0.9992, 0.0536], ["Ga", 0.6676, 0.1663, 0.0543], ["Ga", 0.8345, 0.5007, 0.0529], ["Ga", 0.0012, 0.8346, 0.0545], ["Ga", 0.0002, 0.3344, 0.0524], ["N", 0.0, 0.5, 0.0677], ["N", 0.1667, 0.8333, 0.0677], ["N", 0.0, 0.0, 0.0677], ["N", 0.1667, 0.3333, 0.0677], ["N", 0.3333, 0.6667, 0.0677], ["N", 0.3333, 0.1667, 0.0677], ["N", 0.5, 0.5, 0.0677], ["N", 0.6667, 0.8333, 0.0677], ["N", 0.5, 0.0, 0.0677], ["N", 0.6667, 0.3333, 0.0677], ["N", 0.8333, 0.6667, 0.0677], ["N", 0.8333, 0.1667, 0.0677], ["Ga", 0.0, 0.5, 0.1086], ["Ga", 0.1667, 0.8333, 0.1086], ["Ga", 0.0, 0.0, 0.1086], ["Ga", 0.1667, 0.3333, 0.1086], ["Ga", 0.3333, 0.6667, 0.1086], ["Ga", 0.3333, 0.1667, 0.1086], ["Ga", 0.5, 0.5, 0.1086], ["Ga", 0.6667, 0.8333, 0.1086], ["Ga", 0.5, 0.0, 0.1086], ["Ga", 0.6667, 0.3333, 0.1086], ["Ga", 0.8333, 0.6667, 0.1086], ["Ga", 0.8333, 0.1667, 0.1086], ["N", 0.1667, 0.6667, 0.122], ["N", 0.3333, 1.0, 0.122], ["N", 0.1667, 0.1667, 0.122], ["N", 0.3333, 0.5, 0.122], ["N", 0.5, 0.8333, 0.122], ["N", 0.5, 0.3333, 0.122], ["N", 0.6667, 0.6667, 0.122], ["N", 0.8333, 1.0, 0.122], ["N", 0.6667, 0.1667, 0.122], ["N", 0.8333, 0.5, 0.122], ["N", 0.0, 0.8333, 0.122], ["N", 1.0, 0.3333, 0.122], ["Ga", 0.1667, 0.6667, 0.1629], ["Ga", 0.3333, 1.0, 0.1629], ["Ga", 0.1667, 0.1667, 0.1629], ["Ga", 0.3333, 0.5, 0.1629], ["Ga", 0.5, 0.8333, 0.1629], ["Ga", 0.5, 0.3333, 0.1629], ["Ga", 0.6667, 0.6667, 0.1629], ["Ga", 0.8333, 1.0, 0.1629], ["Ga", 0.6667, 0.1667, 0.1629], ["Ga", 0.8333, 0.5, 0.1629], ["Ga", 0.0, 0.8333, 0.1629], ["Ga", 1.0, 0.3333, 0.1629], ["N", 0.0, 0.5, 0.1763], ["N", 0.1667, 0.8333, 0.1763], ["N", 0.0, 0.0, 0.1763], ["N", 0.1667, 0.3333, 0.1763], ["N", 0.3333, 0.6667, 0.1763], ["N", 0.3333, 0.1667, 0.1763], ["N", 0.5, 0.5, 0.1763], ["N", 0.6667, 0.8333, 0.1763], ["N", 0.5, 0.0, 0.1763], ["N", 0.6667, 0.3333, 0.1763], ["N", 0.8333, 0.6667, 0.1763], ["N", 0.8333, 0.1667, 0.1763], ["Ga", 0.0, 0.5, 0.2172], ["Ga", 0.1667, 0.8333, 0.2172], ["Ga", 0.0, 0.0, 0.2172], ["Ga", 0.1667, 0.3333, 0.2172], ["Ga", 0.3333, 0.6667, 0.2172], ["Ga", 0.3333, 0.1667, 0.2172], ["Ga", 0.5, 0.5, 0.2172], ["Ga", 0.6667, 0.8333, 0.2172], ["Ga", 0.5, 0.0, 0.2172], ["Ga", 0.6667, 0.3333, 0.2172], ["Ga", 0.8333, 0.6667, 0.2172], ["Ga", 0.8333, 0.1667, 0.2172], ["N", 0.1667, 0.6667, 0.2305], ["N", 0.3333, 1.0, 0.2305], ["N", 0.1667, 0.1667, 0.2305], ["N", 0.3333, 0.5, 0.2305], ["N", 0.5, 0.8333, 0.2305], ["N", 0.5, 0.3333, 0.2305], ["N", 0.6667, 0.6667, 0.2305], ["N", 0.8333, 1.0, 0.2305], ["N", 0.6667, 0.1667, 0.2305], ["N", 0.8333, 0.5, 0.2305], ["N", 0.0, 0.8333, 0.2305], ["N", 1.0, 0.3333, 0.2305], ["H", 0.3333, 1.0, 0.2519], ["H", 0.1667, 0.1667, 0.2519], ["H", 0.3333, 0.5, 0.2519], ["H", 0.5, 0.8333, 0.2519], ["H", 0.6667, 0.6667, 0.2519], ["H", 0.6667, 0.1667, 0.2519], ["H", 0.8333, 0.5, 0.2519], ["H", 0.0, 0.8333, 0.2519], ["H", 1.0, 0.3333, 0.2519], ["O", 0.664, 0.8383, 0.6253], ["Pr", 0.4687, 0.8609, 0.8722], ["O", 0.4538, 0.8038, 0.7343], ["In", 0.3383, 0.5171, 0.6452], ["O", 0.6479, 0.9787, 0.9087], ["O", 0.6365, 0.0828, 0.8531], ["Pr", 0.897, 0.4421, 0.6646], ["In", 0.6711, 0.1508, 0.9356], ["O", 0.8666, 0.6988, 0.6277], ["In", 0.8884, 0.9381, 0.8221], ["Pr", 0.6829, 0.0206, 0.6546], ["O", 0.8427, 0.725, 0.9637], ["In", 0.3474, 0.8555, 0.9407], ["In", 0.2944, 0.3909, 0.7709], ["O", 0.5321, 0.4755, 0.9601], ["O", 0.7944, 0.7178, 0.804], ["O", 0.4735, 0.4174, 0.8938], ["In", 0.1282, 0.9662, 0.9416], ["Pr", 0.6912, 0.4537, 0.8003], ["Pr", 0.7756, 0.5236, 0.9404], ["O", 0.2881, 0.1282, 0.6268], ["O", 0.3248, 0.1818, 0.853], ["O", 0.7523, 0.844, 0.8577], ["In", 0.2331, 0.002, 0.8795], ["O", 0.2128, 0.426, 0.9053], ["In", 0.8035, 0.0738, 0.8761], ["O", 0.2984, 0.6649, 0.9625], ["O", 0.0597, 0.9873, 0.7955], ["O", 0.5077, 0.5055, 0.628], ["Pr", 0.0454, 0.2225, 0.9299], ["O", 0.167, 0.8027, 0.6205], ["Pr", 0.6902, 0.108, 0.8054], ["O", 0.304, 0.9051, 0.8478], ["In", 0.6291, 0.739, 0.7845], ["O", 0.0549, 0.2696, 0.76], ["O", 0.1543, 0.8931, 0.678], ["O", 0.4666, 0.2692, 0.7003], ["O", 0.7975, 0.5574, 0.6888], ["O", 0.75, 0.8873, 0.6837], ["O", 0.6267, 0.3117, 0.7545], ["O", 0.1681, 0.356, 0.6234], ["O", 0.4365, 0.6857, 0.6749], ["O", 0.8986, 0.1309, 0.8356], ["O", 0.9978, 0.0219, 0.9615], ["Pr", 0.09, 0.5435, 0.9074], ["Pr", 0.5707, 0.2596, 0.8645], ["In", 0.9951, 0.3528, 0.8435], ["O", 0.1221, 0.6171, 0.6771], ["Pr", 0.4458, 0.2604, 0.9325], ["O", 0.2424, 0.5431, 0.7837], ["Pr", 0.0097, 0.4812, 0.7684], ["O", 0.4844, 0.5094, 0.7961], ["In", 0.6559, 0.8657, 0.7219], ["O", 0.5517, 0.2264, 0.8151], ["O", 0.2107, 0.1509, 0.9084], ["O", 0.2173, 0.361, 0.9613], ["O", 0.1763, 0.6913, 0.7414], ["O", 0.858, 0.578, 0.7585], ["O", 0.0749, 0.8349, 0.9057], ["O", 0.8744, 0.2274, 0.6782], ["In", 0.275, 0.3246, 0.8749], ["Pr", 0.2763, 0.5858, 0.7116], ["O", 0.6492, 0.304, 0.9627], ["O", 0.0591, 0.5615, 0.859], ["Pr", 0.3161, 0.0816, 0.8051], ["O", 0.982, 0.4338, 0.7208], ["O", 0.3965, 0.029, 0.9072], ["O", 0.1189, 0.7298, 0.7958], ["O", 0.7375, 0.6828, 0.9071], ["In", 0.6155, 0.605, 0.8698], ["O", 0.0227, 0.8876, 0.7405], ["Pr", 0.7729, 0.8779, 0.9409], ["O", 0.5805, 0.7616, 0.9655], ["Pr", 0.4822, 0.2, 0.6529], ["O", 0.9848, 0.0012, 0.6246], ["O", 0.2804, 0.1981, 0.7629], ["O", 0.9394, 0.2906, 0.8875], ["Pr", 0.026, 0.7188, 0.7116], ["O", 0.0375, 0.8819, 0.8493], ["O", 0.7248, 0.0785, 0.7331], ["In", 0.9284, 0.2256, 0.7208], ["O", 0.1688, 0.8272, 0.9619], ["O", 0.8597, 0.1817, 0.6251], ["O", 0.6946, 0.3447, 0.6302], ["O", 0.9704, 0.4975, 0.9538], ["O", 0.7682, 0.9548, 0.7884], ["Pr", 0.398, 0.5621, 0.9382], ["O", 0.6707, 0.3049, 0.9095], ["In", 0.9078, 0.8368, 0.8839], ["Pr", 0.0425, 0.1873, 0.6551], ["O", 0.9226, 0.0146, 0.9023], ["O", 0.6852, 0.4889, 0.8488], ["O", 0.2955, 0.1225, 0.9646], ["O", 0.5062, 0.0373, 0.6816], ["O", 0.4272, 0.9965, 0.7758], ["In", 0.0665, 0.8883, 0.6404], ["O", 0.4972, 0.0131, 0.6257], ["O", 0.8302, 0.1414, 0.958], ["O", 0.5115, 0.0072, 0.9624], ["O", 0.067, 0.1429, 0.7106], ["O", 0.3188, 0.7235, 0.9076], ["In", 0.3348, 0.7786, 0.7727], ["O", 0.4753, 0.7786, 0.8047], ["O", 0.6702, 0.7087, 0.7432], ["O", 0.8659, 0.3579, 0.8092], ["O", 0.318, 0.6639, 0.6224], ["O", 0.2014, 0.3838, 0.8393], ["O", 0.4526, 0.6408, 0.8612], ["In", 0.1041, 0.739, 0.8384], ["Pr", 0.5204, 0.0994, 0.7311], ["In", 0.0565, 0.0773, 0.7559], ["O", 0.2407, 0.3776, 0.6788], ["In", 0.285, 0.2694, 0.71], ["O", 0.3863, 0.46, 0.7316], ["Pr", 0.3167, 0.8169, 0.6561], ["In", 0.9677, 0.7765, 0.7775], ["Pr", 0.6902, 0.6921, 0.6547], ["Pr", 0.6405, 0.4876, 0.7279], ["In", 0.3611, 0.573, 0.8223]]}, "definitions": "The barrier for holes is the channel's valence edge less the insulator's, and that for electrons is the insulator's conduction edge less the channel's. By our own rule, the glass's valence edge passes over one filled level for every 20 anions, which in oxides usually puts it 0.2 to 0.7 eV under the highest, and with nitrogen can put it further. Its conduction edge passes over up to as many empty levels that are spread over fewer than ten atoms.", "run_times": ["r²SCAN and HSE06 on the channel's crystal in our DFT code (4 atoms): 11 s on 16 vCPUs (Intel Xeon).", "melt, quench and vibrations of the glass with PET-MAD, 6 runs (105 atoms): 906 to 2,257 s each on 4 vCPUs (AMD EPYC, Intel Xeon).", "r²SCAN relaxation of the glass in our DFT code, 6 runs (105 atoms): 140 to 1,167 s each on 16 vCPUs (AMD EPYC, Intel Xeon).", "levels of the glass in our DFT code, once with HSE06 and twice with dielectric-dependent PBE0, 6 runs (105 atoms): 323 to 586 s each on 16 vCPUs (AMD EPYC, Intel Xeon).", "melt and quench of the insulator on the channel with PET-MAD, 10 runs (287 atoms): 722 to 1,549 s each on 16 vCPUs (AMD EPYC, Intel Xeon).", "r²SCAN relaxation of the stack in our DFT code, 10 runs (377 atoms): 422 to 838 s each on 16 vCPUs (AMD EPYC, Intel Xeon)."]}